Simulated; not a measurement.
{"formula": "Sc10Sn3Sb3", "space_group": "P-62m", "property": "electric field gradients and quadrupole couplings", "method": {"name": "r²SCAN", "program": "dft", "known_error": "In our tests on 74 crystals, none a known magnet or with a U, 83 quadrupole couplings lay typically 10% from the measured ones, but small ones can be far off, and in four salts with nearly degenerate d orbitals Fe's Mössbauer splittings were mostly 1.6 to 3 times too large."}, "notes": ["The gradients are for atoms at rest. Vzz is the tensor's principal value of largest size. A coupling is the size of eQVzz/h, for the isotope's tabulated quadrupole moment Q (Stone, IAEA, INDC(NDS)-0833, 2021). A site's number counts its element's sites in the structure's order.", "Spin–orbit coupling is left out, which can move the gradients at and beside Sn and Sb. In our tests it moved some heavy elements' by next to nothing, and Bi's in Bi₂Se₃ by over half.", "The gradients are those of the magnetic state, whose order, uneven filling of the orbitals or slight distortion can give a site a gradient or an asymmetry that the structure's symmetry forbids. Where it makes a site's atoms differ, the largest is given. An NQR line leaves out the hyperfine field of that order, which would split it."], "caution": "Some of these results are doubtful; see the notes after them.", "values": {"sites": {"Sc1": {"Vzz_1e21_V_per_m2": -2.62, "asymmetry": 0.81, "isotope": "45Sc", "quadrupole_coupling_size_MHz": 13.9, "highest_NQR_line_MHz": 2.77}, "Sc2": {"Vzz_1e21_V_per_m2": -1.44, "asymmetry": 0.35, "isotope": "45Sc", "quadrupole_coupling_size_MHz": 7.64, "highest_NQR_line_MHz": 1.62}, "Sc3": {"Vzz_1e21_V_per_m2": -0.5, "asymmetry": 0.0, "isotope": "45Sc", "quadrupole_coupling_size_MHz": 2.68, "highest_NQR_line_MHz": 0.573}, "Sn": {"Vzz_1e21_V_per_m2": 11.1, "asymmetry": 0.31}, "Sb": {"Vzz_1e21_V_per_m2": 9.67, "asymmetry": 0.2, "Vzz_axis": "along c", "isotope": "121Sb", "quadrupole_coupling_size_MHz": 127, "highest_NQR_line_MHz": 37.8}}}, "structure": {"cell": {"a": 8.441, "c": 5.992}, "sites": [["Sc", "3f", 0.2404, 0, 0], ["Sc", "3g", 0.759, 0, 0.5], ["Sc", "4h", "1/3", "2/3", 0.25], ["Sn", "3f", 0.6097, 0, 0], ["Sb", "3g", 0.3898, 0, 0.5]], "relaxed_in": "r²SCAN", "starting_structure": "a calculated one from the Alexandria database"}, "ground_state": {"method": "r²SCAN", "program": "dft", "energy_above_hull_meV_per_atom": 2, "magnetic_order": "antiferromagnetic"}, "notes_on_the_results": {"notes": ["By Löwdin's projections, Sb's p orbital along the axis of Vzz holds 1.28 electrons, and the two across it 1.36 each on average. These counts move charge from anions to cations, so they compare only between sites with like neighbours, and to about 0.03 electron. In our tests an imbalance of under 0.2 electron followed the gradient poorly.", "At Sc1, Sc2, Sc3 and Sn, a coarser mesh of k-points may change the gradient by up to a quarter, or by 0.04 × 10²¹ V/m² where it is small.", "Where the asymmetry is near 1, Vzz's sign and axis say little.", "The remaining notes are on the crystal's structure and ground state.", "DFT often gives a metal weak moments that the real one lacks, so this one's may not be real."]}, "run_times": {"this_property": ["r²SCAN single point with electric field gradients, 2 runs (16 atoms, spin-polarised): 85 s (324 k-points) and 1.9 min (704 k-points) on 16 vCPUs (AMD EPYC).", "r²SCAN single point (16 atoms, 324 k-points, spin-polarised): 1.7 min on 16 vCPUs (AMD EPYC).", "Together these used 81 vCPU-minutes."]}}